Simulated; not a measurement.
{"formula": "ZnSiN2", "space_group": "Pna2_1", "property": "phonon spectrum", "method": {"name": "harmonic phonons by finite displacements in r²SCAN", "program": "The DFT code for the forces and phonopy 4.13 for the interpolation, with our own scripts for the force constants and sums", "known_error": "In our tests of r²SCAN on insulators without moments, the highest optical frequency at Γ, without any longitudinal shift, was typically 1.3% from the measured one (91 crystals) and the entropy at 298 K 1.2% (62), with nine in ten within about 6 and 4%, but one soft polar mode was 30% too low."}, "notes": ["The force constants are from frozen waves at 10 distinct wavevectors, on a superlattice that is at least 12 Å across.", "The LO–TO splitting is from Born charges and ε∞ found by perturbation theory with r²SCAN.", "The optical frequencies at Γ are without the shift of the longitudinal modes.", "The sums over the modes are given whether or not the crystal survives to each temperature, and leave out anharmonicity and thermal expansion.", "An instability between the calculated wavevectors could be missed, as could a weak one to a uniform strain.", "The Debye temperature is that of a Debye spectrum with the same mean frequency, and can lie far from the usual one, which rests on the sound waves.", "The dispersion's lines are in the reciprocal axes of the conventional cell, and run from Γ up to the wave that doubles the primitive cell. A point with * is interpolated, which is least sure for the lowest branches, and can make a real mode imaginary. At ζ = 0 the longitudinal modes have their shift for that direction.", "Wavevectors q are in the reciprocal axes of the conventional cell.", "The remaining notes are on the crystal's structure and ground state.", "The gap in r²SCAN is typically 20 to 30% too narrow, by our tests."], "values": {"has_imaginary_modes": false, "highest_frequency_cm-1": 1022, "optical_frequencies_at_gamma_cm-1": [145, 148, 154, 166, 181, 181, 182, 194, 197, 252, 267, 289, 304, 316, 380, 387, 440, 452, 457, 482, 488, 509, 523, 539, 542, 563, 575, 583, 623, 638, 648, 685, 702, 718, 730, 765, 778, 872, 881, 885, 901, 907, 912, 926, 946], "highest_longitudinal_frequency_at_gamma_cm-1": 1022, "frequencies_at_zone_boundary_cm-1": {"q = (0, 1/2, 0)": [118, 118, 123, 123, 168, 168, 181, 181, 192, 192, 192, 192, 280, 280, 291, 291, 294, 294, 446, 446, 463, 463, 472, 472, 491, 491, 558, 558, 576, 576, 613, 613, 641, 641, 697, 697, 727, 727, 800, 800, 876, 876, 908, 908, 914, 914, 975, 975], "q = (0, 0, 1/2)": [121, 121, 128, 128, 156, 156, 162, 162, 185, 185, 193, 193, 272, 272, 310, 310, 340, 340, 424, 424, 452, 452, 454, 454, 516, 516, 550, 550, 559, 559, 605, 605, 654, 654, 707, 707, 744, 744, 801, 801, 876, 876, 878, 878, 928, 928, 974, 974], "q = (1/2, 0, 0)": [123, 123, 127, 127, 157, 157, 166, 166, 181, 181, 190, 190, 288, 288, 312, 312, 325, 325, 428, 428, 443, 443, 476, 476, 516, 516, 535, 535, 558, 558, 605, 605, 647, 647, 709, 709, 744, 744, 763, 763, 881, 881, 908, 908, 923, 923, 973, 973], "q = (0, 1/2, 1/2)": [141, 141, 154, 154, 155, 155, 172, 172, 184, 184, 203, 203, 280, 280, 293, 293, 384, 384, 389, 389, 445, 445, 463, 463, 496, 496, 543, 543, 583, 583, 602, 602, 646, 646, 717, 717, 731, 731, 811, 811, 876, 876, 885, 885, 939, 939, 963, 963], "q = (1/2, 1/2, 0)": [145, 145, 151, 151, 152, 152, 161, 161, 188, 188, 200, 200, 288, 288, 295, 295, 387, 387, 393, 393, 448, 448, 451, 451, 510, 510, 545, 545, 569, 569, 596, 596, 646, 646, 711, 711, 725, 725, 788, 788, 883, 883, 906, 906, 941, 941, 954, 954], "q = (1/2, 0, 1/2)": [147, 147, 147, 147, 167, 167, 167, 167, 180, 180, 180, 180, 306, 306, 306, 306, 396, 396, 396, 396, 445, 445, 445, 445, 508, 508, 508, 508, 581, 581, 581, 581, 692, 692, 692, 692, 773, 773, 773, 773, 878, 878, 878, 878, 956, 956, 956, 956], "q = (1/2, 1/2, 1/2)": [148, 148, 154, 154, 163, 163, 175, 175, 192, 192, 192, 192, 312, 312, 314, 314, 375, 375, 383, 383, 457, 457, 459, 459, 501, 501, 531, 531, 556, 556, 585, 585, 669, 669, 682, 682, 781, 781, 804, 804, 876, 876, 884, 884, 946, 946, 957, 957]}, "dispersion_cm-1": {"(ζ, 0, 0)": {"ζ = 0": [0, 0, 0, 145, 148, 154, 166, 181, 181, 182, 194, 197, 267, 267, 289, 303, 316, 380, 388, 440, 452, 457, 482, 488, 519, 523, 539, 542, 563, 575, 623, 638, 639, 648, 702, 710, 718, 730, 765, 778, 872, 885, 901, 907, 912, 926, 928, 1022], "ζ = 1/4*": [73, 78, 126, 144, 151, 160, 164, 168, 174, 184, 188, 192, 270, 274, 298, 307, 318, 364, 390, 445, 450, 450, 482, 492, 506, 528, 539, 542, 543, 574, 610, 619, 640, 653, 702, 716, 730, 735, 767, 771, 877, 884, 903, 912, 916, 926, 935, 1009], "ζ = 1/2": [123, 123, 127, 127, 157, 157, 166, 166, 181, 181, 190, 190, 288, 288, 312, 312, 325, 325, 428, 428, 443, 443, 476, 476, 516, 516, 535, 535, 558, 558, 605, 605, 647, 647, 709, 709, 744, 744, 763, 763, 881, 881, 908, 908, 923, 923, 973, 973]}, "(0, ζ, 0)": {"ζ = 0": [0, 0, 0, 145, 148, 154, 166, 181, 181, 182, 194, 197, 252, 267, 303, 308, 316, 380, 387, 445, 452, 457, 482, 488, 509, 532, 539, 547, 563, 575, 583, 624, 639, 648, 685, 702, 722, 765, 778, 800, 872, 881, 901, 902, 912, 926, 946, 996], "ζ = 1/4*": [65, 67, 112, 148, 148, 170, 170, 176, 178, 187, 193, 194, 262, 274, 296, 301, 309, 335, 418, 448, 452, 470, 474, 484, 498, 509, 548, 563, 567, 571, 597, 622, 638, 646, 689, 702, 722, 746, 792, 801, 873, 879, 904, 905, 912, 921, 956, 991], "ζ = 1/2": [118, 118, 123, 123, 168, 168, 181, 181, 192, 192, 192, 192, 280, 280, 291, 291, 294, 294, 446, 446, 463, 463, 472, 472, 491, 491, 558, 558, 576, 576, 613, 613, 641, 641, 697, 697, 727, 727, 800, 800, 876, 876, 908, 908, 914, 914, 975, 975]}, "(0, 0, ζ)": {"ζ = 0": [0, 0, 0, 145, 148, 154, 166, 181, 181, 182, 194, 197, 252, 287, 289, 304, 316, 380, 387, 440, 452, 457, 483, 488, 509, 523, 542, 563, 572, 575, 583, 623, 639, 650, 685, 718, 730, 765, 777, 778, 872, 881, 885, 901, 907, 926, 946, 1018], "ζ = 1/4*": [70, 77, 140, 142, 149, 157, 161, 177, 178, 179, 186, 189, 260, 275, 294, 304, 321, 386, 386, 439, 448, 449, 468, 497, 506, 512, 546, 556, 564, 575, 585, 620, 651, 666, 666, 720, 735, 759, 786, 796, 873, 881, 881, 887, 914, 934, 950, 1005], "ζ = 1/2": [121, 121, 128, 128, 156, 156, 162, 162, 185, 185, 193, 193, 272, 272, 310, 310, 340, 340, 424, 424, 452, 452, 454, 454, 516, 516, 550, 550, 559, 559, 605, 605, 654, 654, 707, 707, 744, 744, 801, 801, 876, 876, 878, 878, 928, 928, 974, 974]}}, "density_of_states": {"bin_width_cm-1": 100, "percent_of_modes": [1, 23, 6, 8, 13, 14, 7, 9, 9, 9, 0]}, "mean_frequency_cm-1": 501, "mean_frequency_by_element_cm-1": {"Zn": 190, "Si": 530, "N": 641}, "debye_temperature_of_the_mean_frequency_K": 960, "widest_gap_cm-1": 54, "branch_groups": [{"branches": 12, "range_cm-1": [0, 207], "kinetic_energy_percent": {"Zn": 87}}, {"branches": 28, "range_cm-1": [252, 818], "kinetic_energy_percent": {"N": 60, "Si": 35}}, {"branches": 8, "range_cm-1": [872, 1022], "kinetic_energy_percent": {"N": 80, "Si": 19}}], "zero_point_energy_meV_per_atom": 93.1, "vibrational_free_energy_meV_per_atom": {"50 K": 93, "100 K": 92, "200 K": 87, "298 K": 76, "600 K": 11, "1000 K": -125}, "vibrational_entropy_J_per_K_mol_atoms": {"50 K": 0.5, "100 K": 2.6, "200 K": 8.1, "298 K": 13.5, "600 K": 26.8, "1000 K": 38.4}, "isochoric_heat_capacity_J_per_K_mol_atoms": {"50 K": 1.5, "100 K": 5.1, "200 K": 11.2, "298 K": 15.7, "600 K": 21.6, "1000 K": 23.6}, "isochoric_specific_heat_at_298_K_J_per_g_K": 0.516, "mean_on_site_force_constant_N_per_m": {"Zn": 166, "Si": 552, "N": 378}, "rms_displacement_along_one_axis_at_298_K_Å": {"Zn": 0.066, "Si": 0.051, "N": 0.059}, "rms_displacement_along_one_axis_at_0_K_Å": {"Zn": 0.039, "Si": 0.038, "N": 0.048}, "rms_displacement_by_axis_at_298_K_Å": {"Zn": {"a": 0.068, "b": 0.065, "c": 0.066}, "Si": {"a": 0.051, "b": 0.051, "c": 0.051}, "N": {"a": 0.06, "b": 0.059, "c": 0.059}}}, "structure": {"cell": {"a": 5.235, "b": 6.254, "c": 5.022}, "sites": [["Zn", "4a", 0.0836, 0.1245, 0], ["Si", "4a", 0.0727, 0.6251, 0.001], ["N", "4a", 0.0555, 0.5988, 0.3469], ["N", "4a", 0.1077, 0.1519, 0.4055]], "relaxed_in": "r²SCAN", "starting_structure": "a calculated one from the Materials Project"}, "ground_state": {"method": "r²SCAN", "program": "dft", "energy_above_hull_meV_per_atom": 0, "magnetic_order": "none"}, "notes_on_the_results": {"notes": ["The zone's boundary is listed only where a wave doubles the cell. The softest mode there has 73% of its kinetic energy on Zn, 14% on N and 13% on Si, and moves the atoms mostly along c. Zn moves furthest."]}, "run_times": {"this_property": ["r²SCAN single point, 25 runs (16 atoms, 64 k-points): 12 to 21 s each on 4 vCPUs (AMD EPYC), summing to 7.0 min.", "r²SCAN single point, 132 runs: from 7 s (32 atoms, 32 k-points) to 35 s (64 atoms, 16 k-points) on 16 vCPUs, summing to 31 min.", "r²SCAN DFPT permittivity and Born charges with their ground state (16 atoms, 72 k-points, further k-points of its own for the field's response): 11 s on 16 vCPUs (AMD EPYC).", "phonopy, phonon spectrum and thermal properties from given force constants (16 atoms): 7 s on 4 vCPUs (Intel Xeon).", "phonopy, phonon density of states from given force constants (16 atoms): 3 s on 4 vCPUs (Intel Xeon).", "phonopy, phonon dispersion from given force constants (16 atoms): 2 s on 4 vCPUs (Intel Xeon).", "Together these used 8.9 vCPU-hours."]}}